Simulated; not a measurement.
{"formula": "RbMnI2Br", "space_group": "I4cm", "property": "band gap", "method": {"name": "HSE06, without phonons or spin–orbit coupling, but for the values that name the coupling", "program": "our DFT code", "known_error": "We have no test on such magnets, and in our tests on 44 magnetic insulators of 3d metals HSE06 missed the measured gap by 0.7 eV on average."}, "notes": ["HSE06's band edges were sought on its k-mesh, at points where the ground state's bands lie at or near their edges, and where its own levels pointed to a narrower gap. So a place that symmetry doesn't fix is usually taken from those bands, and is only rough.", "Excitations within a partly filled d shell can absorb light far below this gap.", "That is with the moments along c, and is only an estimate, since a magnet's band edges may be other states in the two methods.", "Coordinates of k are in the reciprocal axes of the conventional cell.", "The remaining notes are on the crystal's structure and ground state.", "r²SCAN+U+rVV10 can choose the wrong magnetic order, or give one to a crystal that really has none."], "structure": {"cell": {"a": 7.739, "c": 12.084}, "sites": [["Rb", "4b", 0.5, 0, 0], ["Mn", "4a", 0, 0, 0.2062], ["I", "8c", 0.1943, 0.6943, 0.2526], ["Br", "4a", 0, 0, -0.0023]], "relaxed_in": "r²SCAN+U+rVV10 (U = 1.7 eV on Mn)", "starting_structure": "a calculated one from the Alexandria database"}, "values": {"band_gap_eV": 3.64, "gap_type": "indirect", "valence_top_at": "near k = (0.26, 0.08, 0)", "conduction_bottom_at": "Γ", "least_direct_gap_eV": 3.75, "least_direct_gap_at": "near k = (0.08, 0.02, 0)", "band_gap_with_spin_orbit_eV": 3.44, "sizes_of_the_largest_moments_within_atomic_spheres_μB": {"Mn": 4.43}}, "ground_state": {"method": "r²SCAN+U+rVV10", "program": "our DFT code", "energy_above_hull_meV_per_atom": 53, "band_gap_eV": 3.15, "band_gap_with_spin_orbit_eV": 2.95, "magnetic_order": "antiferromagnetic"}, "repeats": [{"of": "a hybrid functional", "report": ["VASP repeated HSE06 on the ground state's structure, at the same band edges, and found a gap of 3.62 eV. It ran on a coarse k-mesh. Its gap is corrected by the change in our DFT code's from that mesh to a finer one, which is under 0.01 eV and is included in that figure.", "Moments in HSE06: Mn 4.43 (4.42 before) μB, with a net moment of 0.00 μB per formula unit."], "run_times": {"this_calculation": ["Our DFT code, HSE06 single point with band energies (10 atoms, 9 k-points, bands at 3 k-points, spin-polarised): 15 s on 16 vCPUs (AMD EPYC)."]}}], "notes_on_the_results": {"notes": ["At their nearest, the two edges' k-points lie 0.22 Å⁻¹ apart.", "The gap with spin–orbit coupling is HSE06's, less the 0.20 eV that the coupling takes from the gap in r²SCAN+U+rVV10 on this structure."]}, "run_times": {"this_property": ["Our DFT code, HSE06 single point with band energies (10 atoms, 16 k-points, bands at 4 k-points, spin-polarised): 21 s on 16 vCPUs (AMD EPYC).", "Our DFT code, PBEsol+U single point (10 atoms, 2×2×2 k-mesh, spin-polarised): 4 s on 4 vCPUs (AMD EPYC).", "Our DFT code, HSE06 single point (10 atoms, 16 k-points, spin-polarised): 16 s on 16 vCPUs (AMD EPYC).", "Together these used 10 vCPU-minutes."]}}